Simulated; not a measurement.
{"formula": "Cr2CoPt8", "space_group": "C2/m", "property": "orbital make-up of the electronic states", "method": {"name": "r²SCAN, with Löwdin's projections of the states", "program": "our DFT code", "known_error": "In our tests on 61 crystals, our DFT code and VASP agreed within 0.05 eV on a centre and 1 point on a share nine times in ten, but another choice of orbitals often changes a share by 10 to 60% of itself, and typically moves a centre by 0.1 eV, or by 0.3 for an early metal's d and 0.7 for a metal's p."}, "notes": ["Our DFT code projects the states on free atoms' orbitals, made orthogonal by Löwdin's method, and our own script averages over energy, so counts and shares are approximate.", "A shell's centre is the mean energy of the middle 80% of its filled states, over all its element's atoms, and its marks are the means around their 10% and 90% points. Its count includes its share of the bonds, so a formally empty shell has one too.", "Energies are from the Fermi level, and states are counted down to −12 eV, or −17 for Cr 3d. A shell may have gaps between its marks, so its centre is a mean and needn't be a level. Weight in a distant band can pull a mark far out, and the centre too.", "Densities of states are of both spins, and are converged to about 5%, except beside narrow peaks and in dips. Those at the Fermi level are averaged over about 0.1 eV, so beside a steep edge they take in its tail.", "The rest of the states lies in shells that aren't named, such as most elements' outer s, or in no orbital, as between the atoms. Most metals' empty p shells aren't projected on, so their neighbours' counts and shares take in part of that weight.", "These states are calculated without spin–orbit coupling, which would split Pt 5d.", "The remaining notes are on the crystal's structure and ground state.", "r²SCAN puts the magnetic metals Cr, Fe and Co too low in energy beside many of their compounds, so one that has been made can seem unstable, most of all where that element is among its competing phases.", "r²SCAN can give a metal moments that are too large, or that the real one lacks, and can choose the wrong order."], "values": {"filled_shells": {"Cr 3d": {"electrons_per_atom": 4.9, "centre_eV": -2.25, "lower_mark_eV": -5.3, "upper_mark_eV": -0.5}, "Co 3d": {"electrons_per_atom": 7.5, "centre_eV": -2.83, "lower_mark_eV": -5.2, "upper_mark_eV": -0.8}, "Pt 5d": {"electrons_per_atom": 9.0, "centre_eV": -3.64, "lower_mark_eV": -6.1, "upper_mark_eV": -1.0}}, "states_at_the_fermi_level_per_eV_per_atom": 0.91, "mean_states_per_eV_per_atom_in_ranges_from_the_fermi_level": {"−1.5 to 0 eV": 1.08, "−0.3 to 0 eV": 0.84, "0 to 0.3 eV": 0.9, "0 to 1.5 eV": 0.65}, "shares_at_the_fermi_level_percent": {"Pt 5d": 64, "Cr 3d": 21, "Co 3d": 6, "the rest": 9}, "states_at_the_fermi_level_per_eV_per_atom_of_its_element": {"Cr 3d": 1.06, "Co 3d": 0.57, "Pt 5d": 0.8}}, "structure": {"cell": {"a": 13.957, "b": 3.906, "c": 6.176, "beta": 106.14}, "sites": [["Cr", "4i", 0.2746, 0, 0.3606], ["Co", "2a", 0, 0, 0], ["Pt", "4i", 0.0964, 0, 0.451], ["Pt", "4i", 0.1807, 0, 0.9198], ["Pt", "4i", 0.3608, 0, 0.8095], ["Pt", "4i", 0.4532, 0, 0.272]], "relaxed_in": "r²SCAN", "starting_structure": "a calculated one from the Alexandria database"}, "ground_state": {"method": "r²SCAN", "program": "our DFT code", "energy_above_hull_meV_per_atom": 46, "magnetic_order": "antiferromagnetic"}, "notes_on_the_results": {"notes": ["Within 1.5 eV of the Fermi level the density of states, per eV and atom and averaged over about 0.1 eV, is highest (1.37) at the lower end of that range. Within 1.5 eV of the Fermi level it is lowest (0.38) at +1.30 eV."]}, "run_times": {"this_property": ["Our DFT code, r²SCAN single point with density of states (22 atoms, 162 k-points, 935-point k-mesh for the density of states, spin-polarised): 5.8 min on 16 vCPUs (Intel Xeon)."]}}